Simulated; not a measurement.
{"formula": "Cs2BaCeF8", "space_group": "I-4m2", "property": "spin–orbit splittings at the band edges", "method": {"name": "r²SCAN with spin–orbit coupling", "program": "dft", "known_error": "In our tests on 11 semiconductors with no atom heavier than tellurium, r²SCAN's split-off energies were typically 5% under the measured ones (in Carrier and Wei, arXiv:cond-mat/0403409), while its gaps are usually too narrow, and its spin splittings have had only one test against measurement (Sakano et al., arXiv:1205.3005)."}, "notes": ["The bands, and so the gap, were made self-consistent with spin–orbit coupling, with no atom moved.", "Coordinates of k are in the reciprocal axes of the conventional cell.", "The remaining notes are on the crystal's structure and ground state.", "The gap of a halide in r²SCAN is typically 25 to 35% too narrow, by our tests."], "values": {"r²SCAN_gap_without_the_coupling_eV": 2.92, "r²SCAN_gap_with_the_coupling_eV": 2.74, "valence_top_at": "near k = (0.56, 0.06, 0)", "conduction_bottom_at": "near k = (0.28, 0, 1)", "valence_spin_splitting_meV": 17, "conduction_spin_splitting_meV": 2}, "structure": {"cell": {"a": 6.463, "c": 11.63}, "sites": [["Cs", "2a", 0, 0, 0], ["Cs", "2c", 0, 0.5, 0.25], ["Ba", "2b", 0, 0, 0.5], ["Ce", "2d", 0, 0.5, 0.75], ["F", "16j", 0.1939, 0.2836, 0.6363]], "relaxed_in": "r²SCAN", "starting_structure": "a calculated one from the Alexandria database"}, "ground_state": {"method": "r²SCAN", "program": "dft", "energy_above_hull_meV_per_atom": 29, "magnetic_order": "none"}, "notes_on_the_results": {"notes": ["Without the coupling, the conduction edge at the zone-boundary point k = (0, 0, 1) has three levels within 32 meV. With it, the second pair of levels there lies 15 meV higher than the first, and the third 110 meV higher. The closest fit to one threefold level has a split-off energy of 100 meV, with the reverse of the coupling's sign in p orbitals. That doesn't count as a value, since they may be unrelated f levels of Ce.", "Without the coupling, the valence edge isn't a threefold level that lies clear of the other bands, so it gets no split-off energy.", "Spins at the valence edge: the band's two branches lie 17 meV apart. The edge is a valley away from the k-points at which time reversal makes them meet, so it has no linear coefficient. Of such points the band comes nearest to the edge at the zone-boundary point k = (0.5, 0, 0.5), 22 meV lower, near which its branches part by 2αk, with α of 0.10 eV Å along [0 1 0], under 0.05 along [2 0 −1], and next to nothing at right angles to both.", "Spins at the conduction edge: the band's two branches lie 1.7 meV apart. The edge is a valley away from the k-points at which time reversal makes them meet, so it has no linear coefficient."]}, "run_times": {"this_property": ["r²SCAN+SOC single point with band energies (12 atoms, 36 k-points, with a search for the band edges over many further k-points): 1.7 min on 16 vCPUs (Intel Xeon)."]}}